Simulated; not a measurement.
{"formula": "Rb2Cu2CrTe4", "space_group": "C2/m", "property": "plasma frequency and Fermi velocity", "method": {"name": "r²SCAN+rVV10", "program": "The DFT code and BoltzTraP2 26.3.1", "known_error": "In our tests on 28 metals, its plasma frequencies missed the measured ones by 13% in the median and were mostly too high, most of all in the magnets Fe and FeSn, at 1.7 and 2.6 times the measured."}, "notes": ["BoltzTraP2 interpolated the bands from 2378 irreducible k-points. The sums over the Fermi surface are at 300 K, without spin–orbit coupling. The plasma frequency is Drude's, unscreened. All electrons are taken to have one mean free path λ, which isn't calculated. Correlations that make electrons heavier are left out.", "These are the figures of the magnetic order that is given, and can change much with that order.", "The remaining notes are on the crystal's structure and ground state.", "r²SCAN+rVV10 can give a metal moments that are too large, or that the real one lacks, and can choose the wrong order."], "caution": "Some of these results are doubtful; see the notes after them.", "values": {"plasma_frequency_eV": 2.1, "rms_fermi_velocity_1e5_m_per_s": 4.15, "resistivity_times_mean_free_path_1e-16_ohm_m2": 47.7, "lowest_plasma_frequency_eV": 0.17, "highest_plasma_frequency_eV": 2.85, "resistivity_times_mean_free_path_along_best_axis_1e-16_ohm_m2": 28.1, "resistivity_times_mean_free_path_along_worst_axis_1e-16_ohm_m2": null}, "structure": {"cell": {"a": 15.531, "b": 4.08, "c": 8.433, "beta": 109.3}, "sites": [["Rb", "4i", 0.1304, 0, 0.5604], ["Cu", "4i", 0.3053, 0, 0.0127], ["Cr", "2a", 0, 0, 0], ["Te", "4i", 0.1886, 0, 0.1744], ["Te", "4i", 0.4786, 0, 0.2068]], "relaxed_in": "r²SCAN+rVV10", "starting_structure": "a calculated one from the Alexandria database"}, "ground_state": {"method": "r²SCAN+rVV10", "program": "dft", "energy_above_hull_meV_per_atom": 2, "magnetic_order": "antiferromagnetic", "kind_of_order_is_decided_in_this_method": false}, "notes_on_the_results": {"notes": ["The plasma frequency is 2.85 eV along b, 2.25 along a and 0.17 normal to the ab plane, with a root mean square of 2.10. On their own k-mesh, these sums have 0.27 states per eV and atom at the Fermi level.", "The resistivity times λ is 28.1 × 10⁻¹⁶ Ω m² along b, 36.8 along a and 6600 normal to the ab plane, with a harmonic mean of 47.7. A product of over 999 isn't given as a value, since it is only rough, and the k-mesh's noise can make it far too low.", "A plasma frequency under 0.2 eV may be mostly the k-mesh's noise.", "The remaining notes are on the crystal's structure and ground state.", "The magnetic order is undecided, since the lowest states are too close to rank with confidence."]}, "run_times": {"this_property": ["r²SCAN+rVV10 single point with band energies, 16 runs (18 atoms, 225 k-points, spin-polarised): from 2.2 min (bands at 56 k-points) to 6.8 min (bands at 320 k-points) on 16 vCPUs (Intel Xeon), summing to 58 min.", "BoltzTraP2, band interpolation and Boltzmann transport, 5 runs (18 atoms, 16 bands): from 3 s (313 irreducible k-points) to 36 s (2,378 irreducible k-points) on 4 vCPUs, summing to 52 s.", "Together these used 16 vCPU-hours."]}}